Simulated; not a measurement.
{"material": "Er₃Si₅ on CdSe(0001)", "family": "semiconductors under one contact", "design": {"semiconductor": "CdSe", "face": "(0001)", "contact": "Er3Si5"}, "name": "Er₃Si₅ on CdSe(0001)", "semiconductor": "CdSe", "semiconductor_face": "(0001)", "contact": "Er3Si5", "contact_structure": "AlB₂ type with ordered vacancies", "contact_space_group": "P-62m", "spin": "none, so any magnetic order is left out", "terminating_element": null, "segregated_element": null, "method": "Periodic cells of alternating semiconductor and contact, each with two interfaces and its own orientation of the contact, which takes the strain. The learned potential PET-MAD chose each cell's endings and arrangement. Our DFT code then relaxed all but the semiconductor's middle in r²SCAN (PAW, 480 eV). A barrier joins r²SCAN's Fermi level to the bulk's HSE06 band edges through the electrostatic potential in that middle, with spin–orbit coupling in the valence edge. It is the named face's, and the interface energy is the mean of that face's and the opposite one's. The interface energy is against the bulk semiconductor and the strained contact, whose strain energy is the learned potential's, at the chemical potentials given, and against the pure element for any added atoms. A relaxation has settled once its forces are under 0.12 eV/Å and the next step promises under 0.03 eV, or once they are under 0.35 eV/Å and two steps have gained under 0.03 eV.", "check_against_measurements": {"summary": "The calculated electron barriers were compared with 84 published values, for cleanly laid metals and a few silicides on 16 semiconductors, and their difference between two semiconductors under one contact was 0.42 eV off (root mean square), or 0.38 eV without two partly finished cases. Diamond, SiC, GaN and ZnO were then set aside, as their barriers had been 0.6 to 1.2 eV off in separate checks of changing the contact, and on the other eleven it was 0.30 eV off, against 0.58 eV for predicting none, with barriers that were 0.16 eV too low on average, and nearly 0.4 eV on ZnS, ZnTe and CdTe. The difference between two contacts on one III–V crystal was worse than predicting none, and so was that between two nitrides or other such compounds on Si or Ge. On Ge, counting a later comparison, six of the seven contacts that were calculated under 0.35 eV measure 0.49 to 0.60. The ordered alloys, InAs, GaSb, AlSb, AlP, BP, BAs, BeTe, CdSe, the polar faces of CdS, compound contacts on any of these but Si and Ge, hole barriers, interface energies and the effect of changing the face are unchecked.", "properties": {"electron barrier": {"bar": "missed, with an error in a change of 0.42 eV, against a bar of 0.40 and 1.50 for predicting no change, once two partly finished cases are counted", "least_change_taken_as_resolved": "0.45 eV"}}, "failed": {"a barrier's change between two contacts on one III–V crystal": "an error in a change of 0.22 eV, against a bar of 0.40 and 0.17 for predicting no change", "a barrier's change between two nitrides or other such compounds on Si or Ge": "an error in a change of 0.36 eV, against a bar of 0.40 and 0.26 for predicting no change"}}, "known_limit": "Where our DFT code holds a lanthanide's 4f shell in the core, it uses pslibrary's PAW files with an added f projector. That projector was set by agreement with VASP, so a repeat in VASP isn't wholly independent.", "notes": ["a negative interface energy may mean that the two crystals gain by reacting, or may come from a free chemical potential's being put in the middle of its range. The barrier is that of the arrangements found, and another search could give a different one", "on this polar face the barrier is rough, as the potential's slope in the semiconductor's middle is followed in a straight line to the face", "the 4f electrons of Er are held in the core, as for a trivalent atom", "every interface is clean and at 0 K; the search lets the outer 3 to 4 Å of each crystal mix, which for a reactive metal can take up most or all of the contact, as that may be only 11 Å thick", "the search is short and can miss the lowest arrangement, and the barriers have no image lowering or band bending", "the k-mesh is shifted to leave out the zone's centre, so states at a band's very edge aren't sampled; a negative barrier means that the Fermi level lies in the band, and its size is rough", "VASP supplied the band edges' small steps from the k-mesh to the true extrema, and the spin–orbit shift", "the learned potential was given Y in place of Er", "the search could add or remove outer atoms, so the element that meets the contact needn't be the one that usually ends this face"], "caution": "Some of these results are doubtful; see the notes after them.", "electron_barrier_eV": 0.21, "hole_barrier_eV": 1.21, "hse06_band_gap_eV": 1.41, "interface_energy_J_per_m2": -1.14, "values_are": "means over the cells", "cells_without_a_result": 0, "barrier_standard_error_eV": 0.14, "barrier_standard_error_is": "from the 0.14 eV by which such a contact's cells usually scatter", "chemical_potentials_against_the_elements_eV": {"Cd": -0.76, "Se": -0.76, "Er": -0.93, "Si": -0.56}, "cells": [{"contact_face": "(0001)", "contact_strains_percent": [1.8, 1.8], "area_angstrom2": 114.5, "formula": "Cd48Er36Se58Si45", "electron_barrier_eV": 0.21, "hole_barrier_eV": 1.21, "interface_energy_J_per_m2": -1.14, "rough_electron_barrier_at_the_opposite_face_eV": -0.64, "k_mesh": [4, 4, 1], "largest_force_eV_per_angstrom": 0.026, "relaxation_settled": true, "thickest_mixed_layer_angstrom": 0.0, "contact_atoms": 81, "contact_atoms_over_3.6_angstrom_from_the_semiconductors": 63, "structure_from_the_learned_potential": {"lattice_angstrom": [[-2.173, 11.292, 0.0], [-8.692, -7.528, 0.0], [-3.423, -7.219, 40.971]], "species": ["Si", "Si", "Si", "Si", "Si", "Si", "Si", "Si", "Si", "Si", "Si", "Si", "Si", "Si", "Si", "Er", "Er", "Er", "Er", "Er", "Er", "Er", "Er", "Er", "Se", "Se", "Se", "Se", "Se", "Se", "Se", "Se", "Cd", "Cd", "Cd", "Cd", "Cd", "Cd", "Se", "Se", "Se", "Se", "Se", "Se", "Se", "Cd", "Cd", "Cd", "Cd", "Cd", "Cd", "Cd", "Se", "Se", "Se", "Se", "Se", "Se", "Se", "Cd", "Cd", "Cd", "Cd", "Cd", "Cd", "Cd", "Se", "Se", "Se", "Se", "Se", "Se", "Se", "Cd", "Cd", "Cd", "Cd", "Cd", "Cd", "Cd", "Se", "Se", "Se", "Se", "Se", "Se", "Se", "Cd", "Cd", "Cd", "Cd", "Cd", "Cd", "Cd", "Se", "Se", "Se", "Se", "Se", "Se", "Se", "Cd", "Cd", "Cd", "Cd", "Cd", "Cd", "Cd", "Se", "Se", "Se", "Se", "Se", "Se", "Se", "Cd", "Cd", "Cd", "Cd", "Cd", "Cd", "Cd", "Se", "Se", "Se", "Se", "Se", "Se", "Se", "Se", "Er", "Er", "Er", "Er", "Er", "Er", "Er", "Er", "Er", "Si", "Si", "Si", "Si", "Si", "Si", "Si", "Si", "Si", "Si", "Si", "Si", "Si", "Si", "Si", "Er", "Er", "Er", "Er", "Er", "Er", "Er", "Er", "Er", "Si", "Si", "Si", "Si", "Si", "Si", "Si", "Si", "Si", "Si", "Si", "Si", "Si", "Si", "Si", "Er", "Er", "Er", "Er", "Er", "Er", "Er", "Er", "Er"], "cartesian_positions_angstrom": [[-6.747, -3.621, -17.082], [-3.836, -1.107, -17.064], [-4.567, 2.652, -17.06], [-8.205, 3.899, -17.057], [-1.673, 5.177, -17.061], [-2.388, 8.93, -17.051], [-7.126, 6.057, -17.015], [-6.243, -1.262, -17.017], [-6.865, 1.884, -17.005], [-9.043, -4.387, -16.999], [-2.732, 1.057, -16.99], [-4.684, 8.168, -16.996], [-4.09, 5.03, -16.998], [-10.617, 3.782, -16.988], [-9.27, -0.198, -16.983], [-2.472, 3.191, -15.037], [-5.19, 0.566, -15.001], [-1.703, -0.805, -14.997], [-6.078, 4.248, -14.989], [-4.644, -3.172, -14.974], [-7.372, -5.665, -14.968], [-8.181, -2.02, -14.952], [-8.966, 1.89, -14.943], [-3.058, 6.862, -14.944], [-7.402, 0.175, -13.218], [-5.301, 6.368, -13.212], [-6.76, -3.629, -13.181], [-1.651, 5.173, -13.114], [-3.764, -1.174, -13.104], [-8.298, 3.926, -13.085], [-4.453, 2.628, -13.048], [-2.433, 8.996, -13.043], [-0.115, 0.402, -12.054], [-1.577, 2.731, -11.825], [-9.57, -0.202, -11.634], [-6.059, 4.337, -11.614], [-5.291, 0.465, -11.577], [-4.49, -3.3, -11.399], [-4.424, 7.591, -9.581], [-6.379, -3.765, -9.458], [-10.822, 3.744, -9.396], [-2.076, 3.713, -9.385], [-4.414, 0.018, -9.219], [-8.78, -0.046, -9.202], [-6.441, 3.79, -9.164], [-8.591, -5.056, -8.403], [-2.356, 6.255, -8.404], [-6.556, -1.377, -8.367], [-8.701, 2.51, -8.401], [-2.11, -1.326, -8.423], [-4.213, 2.53, -8.364], [-6.431, 6.371, -8.324], [-8.692, -5.018, -5.757], [-2.173, 6.273, -5.757], [-6.519, -1.255, -5.757], [-8.692, 2.509, -5.757], [-2.173, -1.255, -5.757], [-4.346, 2.509, -5.757], [-6.519, 6.273, -5.757], [-6.519, -3.764, -4.877], [-8.692, 0.0, -4.877], [-4.346, 0.0, -4.877], [-6.519, 3.764, -4.877], [0.0, 0.0, -4.877], [-2.173, 3.764, -4.877], [-4.346, 7.528, -4.877], [-6.519, -3.764, -2.212], [-8.692, 0.0, -2.212], [-4.346, 0.0, -2.212], [-6.519, 3.764, -2.212], [0.0, 0.0, -2.212], [-2.173, 3.764, -2.212], [-4.346, 7.528, -2.212], [-8.692, -5.018, -1.332], [-2.173, 6.273, -1.332], [-6.519, -1.255, -1.332], [-8.692, 2.509, -1.332], [-2.173, -1.255, -1.332], [-4.346, 2.509, -1.332], [-6.519, 6.273, -1.332], [-8.692, -5.018, 1.332], [-2.173, 6.273, 1.332], [-6.519, -1.255, 1.332], [-8.692, 2.509, 1.332], [-2.173, -1.255, 1.332], [-4.346, 2.509, 1.332], [-6.519, 6.273, 1.332], [-6.519, -3.764, 2.212], [-8.692, 0.0, 2.212], [-4.346, 0.0, 2.212], [-6.519, 3.764, 2.212], [0.0, 0.0, 2.212], [-2.173, 3.764, 2.212], [-4.346, 7.528, 2.212], [-6.519, -3.764, 4.877], [-8.692, 0.0, 4.877], [-4.346, 0.0, 4.877], [-6.519, 3.764, 4.877], [0.0, 0.0, 4.877], [-2.173, 3.764, 4.877], [-4.346, 7.528, 4.877], [-8.692, -5.018, 5.757], [-2.173, 6.273, 5.757], [-6.519, -1.255, 5.757], [-8.692, 2.509, 5.757], [-2.173, -1.255, 5.757], [-4.346, 2.509, 5.757], [-6.519, 6.273, 5.757], [-8.668, -5.08, 8.422], [-2.181, 6.279, 8.629], [-6.552, -1.259, 8.399], [-8.658, 2.569, 8.42], [-2.167, -1.284, 8.397], [-4.324, 2.526, 8.396], [-6.599, 6.28, 8.419], [-4.352, -0.007, 9.114], [-8.645, 0.079, 9.317], [-4.452, 7.529, 9.326], [-2.131, 3.691, 9.321], [-6.493, 3.802, 9.336], [-10.845, 3.728, 9.357], [-6.573, -3.775, 9.38], [-8.726, 5.044, 11.682], [-5.118, 3.859, 11.75], [-7.327, -2.535, 11.754], [-2.854, 10.044, 11.756], [-4.378, 0.026, 11.797], [-5.651, 7.554, 11.846], [-8.088, 1.125, 11.851], [-1.564, 2.685, 11.856], [-7.298, 3.39, 13.412], [-5.834, -4.188, 13.423], [-8.696, -6.656, 13.426], [-2.873, -1.572, 13.474], [-6.515, -0.479, 13.479], [-3.746, 2.128, 13.479], [-4.372, 5.82, 13.568], [-9.402, -2.858, 13.567], [-10.232, 0.883, 13.57], [-4.863, -2.331, 15.548], [-6.163, 1.622, 15.549], [-9.239, 2.713, 15.565], [-8.302, -4.637, 15.564], [-3.96, 7.927, 15.599], [-2.741, 3.96, 15.6], [-2.092, 0.8, 15.582], [-2.197, 6.299, 15.598], [-8.703, 5.046, 15.608], [-6.433, 5.802, 15.6], [-8.603, -0.508, 15.631], [-5.134, 3.789, 15.652], [-4.365, 0.026, 15.656], [-2.939, 10.098, 15.654], [-7.258, -2.486, 15.654], [-6.473, -0.408, 17.706], [-8.642, -6.676, 17.691], [-4.3, 5.861, 17.693], [-5.889, -4.129, 17.695], [-10.244, 0.897, 17.689], [-3.727, 2.146, 17.705], [-9.447, -2.903, 17.692], [-2.937, -1.646, 17.708], [-7.284, 3.366, 17.697], [-7.508, -2.202, 19.791], [-3.155, 10.346, 19.784], [-5.332, 4.069, 19.786], [-1.59, 2.207, 19.753], [-5.936, 7.23, 19.755], [-8.113, 0.956, 19.754], [-7.994, -4.564, 19.757], [-3.65, 7.982, 19.758], [-5.828, 1.71, 19.762], [-5.099, -2.059, 19.762], [-9.44, 2.964, 19.759], [-2.923, 4.213, 19.762], [-4.026, 0.105, 19.797], [-8.362, 5.124, 19.79], [-1.848, 6.376, 19.782], [-6.447, -0.356, 21.853], [-8.612, -6.631, 21.848], [-4.279, 5.911, 21.854], [-5.888, -4.064, 21.861], [-10.231, 0.952, 21.846], [-3.716, 2.206, 21.852], [-9.484, -3.002, 21.854], [-2.961, -1.736, 21.849], [-7.304, 3.281, 21.863]]}, "structure_relaxed_in_r2scan": {"lattice_angstrom": [[-2.173, 11.292, 0.0], [-8.692, -7.528, 0.0], [-3.429, -7.203, 40.66]], "species": ["Si", "Si", "Si", "Si", "Si", "Si", "Si", "Si", "Si", "Si", "Si", "Si", "Si", "Si", "Si", "Er", "Er", "Er", "Er", "Er", "Er", "Er", "Er", "Er", "Se", "Se", "Se", "Se", "Se", "Se", "Se", "Se", "Cd", "Cd", "Cd", "Cd", "Cd", "Cd", "Se", "Se", "Se", "Se", "Se", "Se", "Se", "Cd", "Cd", "Cd", "Cd", "Cd", "Cd", "Cd", "Se", "Se", "Se", "Se", "Se", "Se", "Se", "Cd", "Cd", "Cd", "Cd", "Cd", "Cd", "Cd", "Se", "Se", "Se", "Se", "Se", "Se", "Se", "Cd", "Cd", "Cd", "Cd", "Cd", "Cd", "Cd", "Se", "Se", "Se", "Se", "Se", "Se", "Se", "Cd", "Cd", "Cd", "Cd", "Cd", "Cd", "Cd", "Se", "Se", "Se", "Se", "Se", "Se", "Se", "Cd", "Cd", "Cd", "Cd", "Cd", "Cd", "Cd", "Se", "Se", "Se", "Se", "Se", "Se", "Se", "Cd", "Cd", "Cd", "Cd", "Cd", "Cd", "Cd", "Se", "Se", "Se", "Se", "Se", "Se", "Se", "Se", "Er", "Er", "Er", "Er", "Er", "Er", "Er", "Er", "Er", "Si", "Si", "Si", "Si", "Si", "Si", "Si", "Si", "Si", "Si", "Si", "Si", "Si", "Si", "Si", "Er", "Er", "Er", "Er", "Er", "Er", "Er", "Er", "Er", "Si", "Si", "Si", "Si", "Si", "Si", "Si", "Si", "Si", "Si", "Si", "Si", "Si", "Si", "Si", "Er", "Er", "Er", "Er", "Er", "Er", "Er", "Er", "Er"], "cartesian_positions_angstrom": [[-6.751, -3.604, -17.013], [-3.845, -1.103, -16.994], [-4.554, 2.634, -16.984], [-8.204, 3.878, -16.992], [-1.651, 5.176, -16.983], [-2.364, 8.92, -16.979], [-7.19, 6.037, -16.961], [-6.253, -1.258, -16.955], [-6.849, 1.886, -16.938], [-9.028, -4.377, -16.92], [-2.739, 1.039, -16.916], [-4.659, 8.211, -16.934], [-4.042, 4.974, -16.934], [-10.604, 3.759, -16.91], [-9.259, -0.21, -16.921], [-2.492, 3.22, -15.041], [-5.151, 0.563, -14.998], [-1.722, -0.885, -15.02], [-6.077, 4.213, -15.01], [-4.661, -3.16, -14.999], [-7.281, -5.659, -15.004], [-8.182, -2.056, -14.945], [-8.971, 1.904, -14.935], [-3.023, 6.854, -14.958], [-7.406, 0.161, -13.253], [-5.287, 6.375, -13.272], [-6.762, -3.64, -13.184], [-1.653, 5.178, -13.109], [-3.763, -1.185, -13.115], [-8.294, 3.921, -13.094], [-4.446, 2.616, -13.04], [-2.426, 8.996, -13.052], [-0.124, 0.386, -12.13], [-1.614, 2.71, -11.866], [-9.54, -0.204, -11.67], [-6.057, 4.36, -11.666], [-5.312, 0.43, -11.619], [-4.558, -3.35, -11.514], [-4.426, 7.584, -9.578], [-6.378, -3.756, -9.443], [-10.847, 3.766, -9.409], [-2.076, 3.724, -9.387], [-4.434, 0.033, -9.227], [-8.791, -0.03, -9.206], [-6.438, 3.818, -9.187], [-8.592, -5.039, -8.421], [-2.37, 6.261, -8.426], [-6.569, -1.357, -8.388], [-8.716, 2.543, -8.434], [-2.127, -1.318, -8.454], [-4.218, 2.547, -8.382], [-6.431, 6.39, -8.336], [-8.692, -5.018, -5.757], [-2.173, 6.273, -5.757], [-6.519, -1.255, -5.757], [-8.692, 2.509, -5.757], [-2.173, -1.255, -5.757], [-4.346, 2.509, -5.757], [-6.519, 6.273, -5.757], [-6.519, -3.764, -4.877], [-8.692, 0.0, -4.877], [-4.346, 0.0, -4.877], [-6.519, 3.764, -4.877], [0.0, 0.0, -4.877], [-2.173, 3.764, -4.877], [-4.346, 7.528, -4.877], [-6.519, -3.764, -2.212], [-8.692, 0.0, -2.212], [-4.346, 0.0, -2.212], [-6.519, 3.764, -2.212], [0.0, 0.0, -2.212], [-2.173, 3.764, -2.212], [-4.346, 7.528, -2.212], [-8.692, -5.018, -1.332], [-2.173, 6.273, -1.332], [-6.519, -1.255, -1.332], [-8.692, 2.509, -1.332], [-2.173, -1.255, -1.332], [-4.346, 2.509, -1.332], [-6.519, 6.273, -1.332], [-8.692, -5.018, 1.332], [-2.173, 6.273, 1.332], [-6.519, -1.255, 1.332], [-8.692, 2.509, 1.332], [-2.173, -1.255, 1.332], [-4.346, 2.509, 1.332], [-6.519, 6.273, 1.332], [-6.519, -3.764, 2.212], [-8.692, 0.0, 2.212], [-4.346, 0.0, 2.212], [-6.519, 3.764, 2.212], [0.0, 0.0, 2.212], [-2.173, 3.764, 2.212], [-4.346, 7.528, 2.212], [-6.519, -3.764, 4.877], [-8.692, 0.0, 4.877], [-4.346, 0.0, 4.877], [-6.519, 3.764, 4.877], [0.0, 0.0, 4.877], [-2.173, 3.764, 4.877], [-4.346, 7.528, 4.877], [-8.692, -5.018, 5.757], [-2.173, 6.273, 5.757], [-6.519, -1.255, 5.757], [-8.692, 2.509, 5.757], [-2.173, -1.255, 5.757], [-4.346, 2.509, 5.757], [-6.519, 6.273, 5.757], [-8.678, -5.091, 8.419], [-2.179, 6.277, 8.646], [-6.554, -1.274, 8.391], [-8.64, 2.564, 8.417], [-2.154, -1.276, 8.389], [-4.335, 2.53, 8.387], [-6.598, 6.291, 8.419], [-4.354, -0.01, 9.154], [-8.626, 0.082, 9.383], [-4.459, 7.547, 9.387], [-2.14, 3.669, 9.383], [-6.495, 3.821, 9.407], [-10.817, 3.721, 9.428], [-6.588, -3.796, 9.445], [-8.729, 5.046, 11.694], [-5.094, 3.859, 11.77], [-7.328, -2.528, 11.777], [-2.858, 10.022, 11.772], [-4.376, 0.028, 11.819], [-5.66, 7.547, 11.901], [-8.084, 1.129, 11.9], [-1.563, 2.672, 11.909], [-7.284, 3.414, 13.419], [-5.85, -4.19, 13.443], [-8.679, -6.684, 13.446], [-2.863, -1.543, 13.489], [-6.495, -0.493, 13.5], [-3.766, 2.112, 13.506], [-4.413, 5.794, 13.603], [-9.358, -2.884, 13.588], [-10.224, 0.925, 13.605], [-4.857, -2.33, 15.508], [-6.184, 1.625, 15.507], [-9.22, 2.721, 15.535], [-8.31, -4.65, 15.536], [-3.956, 7.933, 15.559], [-2.737, 3.96, 15.559], [-2.099, 0.772, 15.57], [-2.207, 6.299, 15.496], [-8.716, 5.05, 15.564], [-6.447, 5.781, 15.605], [-8.607, -0.535, 15.611], [-5.123, 3.775, 15.603], [-4.383, 0.033, 15.607], [-2.918, 10.094, 15.604], [-7.236, -2.499, 15.61], [-6.48, -0.41, 17.625], [-8.642, -6.677, 17.615], [-4.293, 5.862, 17.608], [-5.879, -4.13, 17.623], [-10.239, 0.888, 17.598], [-3.72, 2.145, 17.624], [-9.437, -2.882, 17.604], [-2.926, -1.628, 17.623], [-7.267, 3.387, 17.628], [-7.505, -2.207, 19.68], [-3.153, 10.334, 19.669], [-5.315, 4.053, 19.673], [-1.574, 2.252, 19.623], [-5.916, 7.28, 19.63], [-8.095, 0.999, 19.624], [-7.983, -4.55, 19.623], [-3.632, 7.992, 19.626], [-5.81, 1.715, 19.626], [-5.107, -2.043, 19.626], [-9.452, 2.973, 19.624], [-2.925, 4.23, 19.629], [-4.039, 0.095, 19.678], [-8.394, 5.115, 19.68], [-1.866, 6.369, 19.662], [-6.427, -0.341, 21.681], [-8.606, -6.615, 21.672], [-4.268, 5.923, 21.684], [-5.883, -4.046, 21.694], [-10.232, 0.971, 21.672], [-3.707, 2.216, 21.674], [-9.487, -3.02, 21.689], [-2.969, -1.748, 21.676], [-7.306, 3.262, 21.7]]}}], "notes_on_the_results": {"notes": ["in cell 1 the two interfaces together are rich in the semiconductor's anions, as the search could choose among a face's endings and add atoms; a real contact with fewer to draw on could have another barrier", "the chemical potentials given are in the middle of the range that the two crystals allow; the search could add or remove atoms at those, as if from a reservoir, and the interface energy includes what that gained; had the two crystals been their only source, with pure elements left over, the same cells would give about 0.0 J/m², or less if those elements reacted in turn", "the calculated gap is 0.2 to 0.4 eV narrower than the measured one"]}, "run_times": ["structure search with the learned potential PET-MAD (187 atoms): 981 s on 16 vCPUs (AMD EPYC).", "r²SCAN relaxation in our DFT code (187 atoms): 560 s on 60 vCPUs (AMD EPYC).", "r²SCAN single point in our DFT code (187 atoms): 1,912 s on 60 vCPUs (AMD EPYC)."]}